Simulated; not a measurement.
{"formula": "La5Rh2Ge5", "space_group": "C2/m", "property": "orbital make-up of the electronic states", "method": {"name": "r²SCAN, with Löwdin's projections of the states", "program": "our DFT code", "known_error": "In our tests on 61 crystals, our DFT code and VASP agreed within 0.05 eV on a centre and 1 point on a share nine times in ten, but another choice of orbitals often changes a share by 10 to 60% of itself, and typically moves a centre by 0.1 eV, or by 0.3 for an early metal's d and 0.7 for a metal's p."}, "notes": ["Our DFT code projects the states on free atoms' orbitals, made orthogonal by Löwdin's method, and our own script averages over energy, so counts and shares are approximate.", "A shell's centre is the mean energy of the middle 80% of its filled states, over all its element's atoms, and its marks are the means around their 10% and 90% points. Its count includes its share of the bonds, so a formally empty shell has one too.", "Energies are from the Fermi level, and states are counted down to −12 eV, or −17 for La 5d, Ge 4s and Ge 4p. A shell may have gaps between its marks, so its centre is a mean and needn't be a level. Weight in a distant band can pull a mark far out, and the centre too.", "Densities of states are of both spins, and are converged to about 5%, except beside narrow peaks and in dips. Those at the Fermi level are averaged over about 0.1 eV, so beside a steep edge they take in its tail.", "The rest of the states lies in shells that aren't named, such as most elements' outer s, or in no orbital, as between the atoms. Most metals' empty p shells aren't projected on, so their neighbours' counts and shares take in part of that weight.", "The d shell of La is wide enough to take in part of the neighbours' states, so its weight in the filled states and at the Fermi level can be too high.", "The f shell of La is empty in the free atom, so its count is mixed in from other states, and its weight in the filled states and at the Fermi level depends much on the projection."], "values": {"filled_shells": {"La 5d": {"electrons_per_atom": 2.0, "centre_eV": -2.18, "lower_mark_eV": -7.0, "upper_mark_eV": -0.4}, "La 4f": {"electrons_per_atom": 0.2, "centre_eV": -1.34, "lower_mark_eV": -4.1, "upper_mark_eV": -0.2}, "Rh 4d": {"electrons_per_atom": 8.3, "centre_eV": -2.43, "lower_mark_eV": -3.5, "upper_mark_eV": -0.9}, "Ge 4s": {"electrons_per_atom": 1.4, "centre_eV": -8.17, "lower_mark_eV": -9.6, "upper_mark_eV": -5.3}, "Ge 4p": {"electrons_per_atom": 2.8, "centre_eV": -2.03, "lower_mark_eV": -4.5, "upper_mark_eV": -0.4}}, "states_at_the_fermi_level_per_eV_per_atom": 0.48, "mean_states_per_eV_per_atom_in_ranges_from_the_fermi_level": {"−1.5 to 0 eV": 0.8, "−0.3 to 0 eV": 0.68, "0 to 0.3 eV": 0.64, "0 to 1.5 eV": 0.6}, "shares_at_the_fermi_level_percent": {"La 5d": 40, "Ge 4p": 32, "Rh 4d": 14, "La 4f": 6, "Ge 4s": 1, "the rest": 6}, "states_at_the_fermi_level_per_eV_per_atom_of_its_element": {"La 5d": 0.47, "La 4f": 0.067, "Rh 4d": 0.42, "Ge 4s": 0.017, "Ge 4p": 0.37}}, "structure": {"cell": {"a": 15.634, "b": 4.305, "c": 11.366, "beta": 128.65}, "sites": [["La", "2a", 0, 0, 0], ["La", "4i", 0.299, 0, 0.4111], ["La", "4i", 0.376, 0, 0.1878], ["Rh", "4i", 0.3872, 0, 0.7314], ["Ge", "2c", 0, 0, 0.5], ["Ge", "4i", 0.0571, 0, 0.3209], ["Ge", "4i", 0.302, 0, 0.8603]], "relaxed_in": "r²SCAN", "starting_structure": "a calculated one from the Alexandria database"}, "ground_state": {"method": "r²SCAN", "program": "our DFT code", "energy_above_hull_meV_per_atom": 97, "magnetic_order": "none"}, "notes_on_the_results": {"notes": ["Within 1.5 eV of the Fermi level the density of states, per eV and atom and averaged over about 0.1 eV, is highest (1.01) at −0.75 eV. Within 1.5 eV of the Fermi level it is lowest (0.48) at −0.05 eV."]}, "run_times": {"this_property": ["Our DFT code, r²SCAN single point with density of states (12 atoms, 9×9×9 k-mesh, 16×16×16 k-mesh for the density of states): 3.7 min on 16 vCPUs (AMD EPYC)."]}}